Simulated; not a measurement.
{"material": "PtGe₂ on diamond(111)", "family": "contacts to diamond", "design": {"semiconductor": "diamond", "face": "(111)", "contact": "PtGe2", "termination": null}, "name": "PtGe₂ on diamond(111)", "semiconductor": "diamond", "semiconductor_face": "(111)", "contact": "PtGe2", "contact_structure": "CaCl₂ type", "contact_space_group": "Pnnm", "spin": "none, so any magnetic order is left out", "terminating_element": null, "segregated_element": null, "method": "Periodic cells of alternating semiconductor and contact, each with two interfaces and its own orientation of the contact, which takes the strain. The learned potential PET-MAD chose each cell's endings and arrangement. Our DFT code then relaxed all but the semiconductor's middle in r²SCAN (PAW, 480 eV). A barrier joins r²SCAN's Fermi level to the bulk's HSE06 band edges through the electrostatic potential in that middle, with spin–orbit coupling in the valence edge. It and the interface energy are means of the cell's two interfaces. The interface energy is against the bulk semiconductor and the strained contact, whose strain energy is the learned potential's, at the chemical potentials given, which are in the middle of any range that is left free, and against the pure element for any added atoms. That with no reservoir has each cell at the potentials that favour it least, of those that the two crystals allow. A relaxation has settled once its forces are under 0.12 eV/Å and the next step promises under 0.03 eV, or once they are under 0.35 eV/Å and two steps have gained under 0.03 eV.", "check_against_measurements": {"summary": "This method failed its comparison with measurements on such contacts. Against published hole barriers of 38 contacts on bare or terminated diamond, it was 0.62 eV off (root mean square), and 0.31 eV too high on average. The difference between two contacts or terminations was 0.66 eV off, which ties with the 0.67 eV of predicting none. Compounds and interface energies are unchecked. That comparison came before terminated faces were made to keep their order, and a rerun of most of those cases was no better. The calculated gap is 5.30 eV, against a measured 5.47 (as quoted by Baumann and Nemanich, Journal of Applied Physics 83, 2072, 1998). So these values are this method's, and aren't known to be a real contact's.", "properties": {}}, "notes": ["every interface is clean and at 0 K; the search lets the outer 3 to 4 Å of each crystal mix, which for a reactive metal can take up most or all of the contact, as that may be only 11 Å thick", "the search is short and can miss the lowest arrangement, and the barriers have no image lowering or band bending", "the k-mesh is shifted to leave out the zone's centre, so states at a band's very edge aren't sampled; a negative barrier means that the Fermi level lies in the band, and its size is rough", "VASP supplied the band edges' small steps from the k-mesh to the true extrema, and the spin–orbit shift"], "electron_barrier_eV": 4.46, "hole_barrier_eV": 0.84, "hse06_band_gap_eV": 5.3, "interface_energy_J_per_m2": 3.58, "interface_energy_with_no_reservoir_J_per_m2": 3.61, "values_are": "means over the cells", "cells_without_a_result": 0, "barrier_standard_error_eV": 0.08, "barrier_standard_error_is": "from the 0.14 eV by which such a contact's cells usually scatter", "chemical_potentials_against_the_elements_eV": {"C": 0.0, "Pt": -0.49, "Ge": -0.24}, "cells": [{"contact_face": "(100)", "contact_strains_percent": [5.8, -6.3], "area_angstrom2": 54.9, "formula": "C180Ge35Pt17", "electron_barrier_eV": 4.49, "hole_barrier_eV": 0.8, "interface_energy_J_per_m2": 3.53, "k_mesh": [4, 4, 1], "largest_force_eV_per_angstrom": 0.217, "relaxation_settled": true, "thickest_mixed_layer_angstrom": 0.0, "contact_atoms": 52, "contact_atoms_over_3.6_angstrom_from_the_semiconductors": 36, "structure_from_the_learned_potential": {"lattice_angstrom": [[-1.259, 6.541, 0.0], [-7.553, -4.361, 0.0], [2.638, -0.774, 35.705]], "species": ["Ge", "Ge", "Ge", "Pt", "Pt", "Pt", "Pt", "Ge", "Ge", "Ge", "Ge", "Ge", "Ge", "C", "C", "C", "C", "C", "C", "C", "C", "C", "C", "C", "C", "C", "C", "C", "C", "C", "C", "C", "C", "C", "C", "C", "C", "C", "C", "C", "C", "C", "C", "C", "C", "C", "C", "C", "C", "C", "C", "C", "C", "C", "C", "C", "C", "C", "C", "C", "C", "C", "C", "C", "C", "C", "C", "C", "C", "C", "C", "C", "C", "C", "C", "C", "C", "C", "C", "C", "C", "C", "C", "C", "C", "C", "C", "C", "C", "C", "C", "C", "C", "C", "C", "C", "C", "C", "C", "C", "C", "C", "C", "C", "C", "C", "C", "C", "C", "C", "C", "C", "C", "C", "C", "C", "C", "C", "C", "C", "C", "C", "C", "C", "C", "C", "C", "C", "C", "C", "C", "C", "C", "C", "C", "C", "C", "C", "C", "C", "C", "C", "C", "C", "C", "C", "C", "C", "C", "C", "C", "C", "C", "C", "C", "C", "C", "C", "C", "C", "C", "C", "C", "C", "C", "C", "C", "C", "C", "C", "C", "C", "C", "C", "C", "C", "C", "C", "C", "C", "C", "C", "C", "C", "C", "C", "C", "C", "C", "C", "C", "C", "C", "Ge", "Ge", "Ge", "Ge", "Ge", "Ge", "Pt", "Pt", "Pt", "Pt", "Ge", "Ge", "Ge", "Ge", "Ge", "Pt", "Pt", "Pt", "Ge", "Ge", "Ge", "Ge", "Ge", "Ge", "Pt", "Pt", "Pt", "Ge", "Ge", "Ge", "Ge", "Ge", "Ge", "Pt", "Pt", "Pt", "Ge", "Ge", "Ge"], "cartesian_positions_angstrom": [[-1.032, 4.905, -13.304], [-3.225, 2.894, -13.167], [-5.809, 1.65, -13.06], [-4.998, 4.516, -12.482], [-6.422, -3.225, -12.134], [-1.115, 5.145, -10.8], [-2.59, 2.765, -10.788], [-5.082, -1.277, -10.564], [-7.521, -1.325, -10.542], [-1.214, 0.716, -10.521], [-3.626, 4.99, -10.505], [-4.3, 1.127, -10.433], [-6.646, 2.082, -10.12], [-2.526, 2.898, -8.538], [-1.24, 5.104, -8.511], [-7.546, -1.446, -8.497], [-1.25, 0.73, -8.492], [-2.528, -1.448, -8.483], [-5.033, -1.447, -8.476], [-3.815, 0.748, -8.446], [-7.512, 2.897, -8.419], [-6.302, 0.766, -8.387], [-5.058, 2.897, -8.393], [-1.266, 3.641, -8.043], [-3.786, 3.624, -8.03], [-2.526, 1.458, -8.013], [-2.51, 5.818, -8.013], [-6.295, -0.708, -8.007], [-7.537, -2.903, -8.013], [-3.786, -0.713, -7.999], [-7.556, 1.462, -7.917], [-5.027, -2.895, -7.953], [-5.05, 1.47, -7.909], [-2.514, 5.815, -6.435], [-1.256, 3.632, -6.445], [-2.52, 1.454, -6.433], [-3.783, -0.726, -6.423], [-7.558, -2.908, -6.426], [-3.771, 3.642, -6.422], [-6.295, -0.733, -6.415], [-7.559, 1.456, -6.382], [-5.037, -2.893, -6.394], [-5.032, 1.464, -6.37], [-2.509, 4.364, -5.926], [-2.519, -0.002, -5.927], [-7.554, 0.0, -5.91], [-1.266, 2.182, -5.928], [-0.004, 0.002, -5.905], [-3.766, 2.193, -5.899], [-6.304, -2.183, -5.904], [-5.04, 0.003, -5.901], [-5.034, 4.364, -5.906], [-6.295, 2.191, -5.881], [-2.521, 0.001, -4.375], [-2.514, 4.36, -4.373], [-7.556, -0.0, -4.366], [-6.3, -2.179, -4.362], [-5.033, -0.0, -4.364], [-3.77, 2.187, -4.358], [-0.005, 0.006, -4.364], [-1.253, 2.179, -4.374], [-5.031, 4.37, -4.363], [-6.292, 2.183, -4.354], [-5.04, -1.45, -3.852], [-6.293, 0.725, -3.851], [-2.512, -1.451, -3.856], [-3.775, 0.73, -3.853], [-5.032, 2.915, -3.85], [-1.264, 0.726, -3.856], [-2.509, 2.909, -3.855], [-6.294, -3.633, -3.85], [-7.554, -1.45, -3.852], [-1.262, 5.09, -3.855], [-5.036, -1.454, -2.313], [-6.294, 0.727, -2.313], [-2.518, -1.454, -2.313], [-3.777, 0.727, -2.313], [-5.036, 2.907, -2.313], [-1.259, 0.727, -2.313], [-2.518, 2.907, -2.313], [-6.294, -3.634, -2.313], [-7.553, -1.454, -2.313], [-1.259, 5.088, -2.313], [-3.777, -0.727, -1.799], [-5.036, 1.454, -1.799], [-1.259, -0.727, -1.799], [-2.518, 1.454, -1.799], [-3.777, 3.634, -1.799], [-7.553, -2.907, -1.799], [-1.259, 3.634, -1.799], [-5.036, -2.907, -1.799], [-6.294, -0.727, -1.799], [-7.553, 1.454, -1.799], [-3.777, -0.727, -0.257], [-5.036, 1.454, -0.257], [-1.259, -0.727, -0.257], [-2.518, 1.454, -0.257], [-3.777, 3.634, -0.257], [-7.553, -2.907, -0.257], [-1.259, 3.634, -0.257], [-5.036, -2.907, -0.257], [-6.294, -0.727, -0.257], [-7.553, 1.454, -0.257], [-2.518, 0.0, 0.257], [-3.777, 2.18, 0.257], [-7.553, -4.361, 0.257], [-1.259, 2.18, 0.257], [-2.518, 4.361, 0.257], [-6.294, -2.18, 0.257], [-7.553, 0.0, 0.257], [-3.777, -2.18, 0.257], [-5.036, 0.0, 0.257], [-6.294, 2.18, 0.257], [-2.518, 0.0, 1.799], [-3.777, 2.18, 1.799], [-7.553, -4.361, 1.799], [-1.259, 2.18, 1.799], [-2.518, 4.361, 1.799], [-6.294, -2.18, 1.799], [-7.553, 0.0, 1.799], [-3.777, -2.18, 1.799], [-5.036, 0.0, 1.799], [-6.294, 2.18, 1.799], [-1.259, 0.727, 2.313], [-2.518, 2.907, 2.313], [-6.294, -3.634, 2.313], [-7.553, -1.454, 2.313], [-1.259, 5.088, 2.313], [-5.036, -1.454, 2.313], [-6.294, 0.727, 2.313], [-2.518, -1.454, 2.313], [-3.777, 0.727, 2.313], [-5.036, 2.907, 2.313], [-1.254, 0.724, 3.857], [-2.517, 2.9, 3.857], [-6.297, -3.634, 3.85], [-7.558, -1.451, 3.854], [-1.258, 5.084, 3.85], [-5.036, -1.448, 3.848], [-6.294, 0.724, 3.85], [-2.52, -1.456, 3.857], [-3.771, 0.726, 3.851], [-5.035, 2.911, 3.85], [-5.027, 1.452, 4.352], [-7.558, 1.449, 4.359], [-7.552, -2.903, 4.369], [-5.038, -2.897, 4.355], [-1.26, -0.731, 4.368], [-6.298, -0.726, 4.367], [-3.776, -0.725, 4.372], [-2.511, 1.448, 4.377], [-3.775, 3.631, 4.371], [-1.263, 3.632, 4.379], [-5.024, 1.452, 5.886], [-7.558, 1.451, 5.889], [-5.042, -2.904, 5.885], [-7.56, -2.911, 5.918], [-6.289, -0.726, 5.914], [-3.781, -0.727, 5.92], [-1.265, -0.735, 5.919], [-3.785, 3.63, 5.919], [-2.515, 1.444, 5.931], [-1.257, 3.632, 5.929], [-6.29, 2.177, 6.342], [-5.036, 0.006, 6.425], [-0.004, -0.006, 6.42], [-3.772, 2.178, 6.429], [-6.296, -2.179, 6.418], [-7.546, 0.001, 6.42], [-2.522, 4.349, 6.432], [-5.049, 4.361, 6.423], [-1.261, 2.179, 6.442], [-2.52, -0.009, 6.446], [-6.302, 2.179, 7.831], [-8.8, 2.177, 7.997], [-2.518, 4.347, 8.002], [-7.54, 0.007, 8.0], [-5.058, 4.357, 8.0], [-6.283, -2.178, 8.002], [-5.048, 0.008, 8.018], [-3.792, 2.18, 8.023], [-1.257, 2.179, 8.026], [-2.521, -0.004, 8.024], [-7.522, 2.893, 8.413], [-5.085, 2.887, 8.412], [-6.296, 0.778, 8.419], [-1.254, 5.087, 8.47], [-3.781, 5.063, 8.479], [-1.24, 0.722, 8.5], [-7.539, -1.457, 8.494], [-3.797, 0.733, 8.505], [-2.521, 2.899, 8.52], [-5.046, -1.445, 8.526], [-6.342, 2.326, 10.047], [-3.884, 4.859, 10.462], [-1.276, 5.038, 10.497], [-7.4, -1.488, 10.53], [-1.234, 0.692, 10.588], [-3.92, 0.759, 10.554], [-2.466, 2.883, 10.792], [-4.997, -1.488, 10.783], [-7.122, 0.987, 12.155], [-4.85, 2.589, 12.161], [-4.815, -2.013, 13.144], [-7.484, -3.851, 13.063], [-2.715, 2.65, 13.581], [-5.466, 1.18, 14.056], [-8.11, -0.38, 13.951], [-4.122, -0.665, 15.035], [-6.649, -2.205, 14.871], [-1.628, 0.69, 14.882], [-3.85, 3.948, 15.629], [-6.467, 2.535, 15.856], [-1.417, 5.406, 15.815], [-0.831, 2.114, 16.805], [-3.282, 0.757, 16.862], [-5.897, -0.762, 16.838], [-2.222, 4.005, 17.743], [-4.711, 2.627, 17.714], [-7.242, 1.121, 17.791], [-2.371, -0.661, 18.712], [-4.838, -2.044, 18.708], [-7.364, -3.548, 18.712], [-3.032, 2.605, 19.724], [-5.502, 1.276, 19.709], [-8.073, -0.284, 19.694], [-4.11, -0.605, 20.708], [-6.582, -2.107, 20.616], [-1.529, 0.722, 20.613], [-4.193, 3.909, 21.59], [-6.687, 2.343, 21.671], [-1.378, 5.366, 21.658]]}, "structure_relaxed_in_r2scan": {"lattice_angstrom": [[-1.259, 6.541, 0.0], [-7.553, -4.361, 0.0], [2.539, -0.709, 35.796]], "species": ["Ge", "Ge", "Ge", "Pt", "Pt", "Pt", "Pt", "Ge", "Ge", "Ge", "Ge", "Ge", "Ge", "C", "C", "C", "C", "C", "C", "C", "C", "C", "C", "C", "C", "C", "C", "C", "C", "C", "C", "C", "C", "C", "C", "C", "C", "C", "C", "C", "C", "C", "C", "C", "C", "C", "C", "C", "C", "C", "C", "C", "C", "C", "C", "C", "C", "C", "C", "C", "C", "C", "C", "C", "C", "C", "C", "C", "C", "C", "C", "C", "C", "C", "C", "C", "C", "C", "C", "C", "C", "C", "C", "C", "C", "C", "C", "C", "C", "C", "C", "C", "C", "C", "C", "C", "C", "C", "C", "C", "C", "C", "C", "C", "C", "C", "C", "C", "C", "C", "C", "C", "C", "C", "C", "C", "C", "C", "C", "C", "C", "C", "C", "C", "C", "C", "C", "C", "C", "C", "C", "C", "C", "C", "C", "C", "C", "C", "C", "C", "C", "C", "C", "C", "C", "C", "C", "C", "C", "C", "C", "C", "C", "C", "C", "C", "C", "C", "C", "C", "C", "C", "C", "C", "C", "C", "C", "C", "C", "C", "C", "C", "C", "C", "C", "C", "C", "C", "C", "C", "C", "C", "C", "C", "C", "C", "C", "C", "C", "C", "C", "C", "C", "Ge", "Ge", "Ge", "Ge", "Ge", "Ge", "Pt", "Pt", "Pt", "Pt", "Ge", "Ge", "Ge", "Ge", "Ge", "Pt", "Pt", "Pt", "Ge", "Ge", "Ge", "Ge", "Ge", "Ge", "Pt", "Pt", "Pt", "Ge", "Ge", "Ge", "Ge", "Ge", "Ge", "Pt", "Pt", "Pt", "Ge", "Ge", "Ge"], "cartesian_positions_angstrom": [[-0.896, 4.754, -13.326], [-3.165, 2.859, -13.234], [-5.683, 1.398, -13.084], [-4.848, 4.52, -12.454], [-6.118, -3.481, -12.275], [-1.103, 5.182, -10.874], [-2.654, 2.799, -10.857], [-5.11, -1.462, -10.571], [-7.552, -1.301, -10.515], [-1.171, 0.796, -10.511], [-3.582, 5.068, -10.462], [-4.165, 0.977, -10.484], [-6.637, 2.109, -10.063], [-2.533, 2.9, -8.538], [-1.243, 5.1, -8.49], [-7.547, -1.452, -8.489], [-1.255, 0.731, -8.485], [-2.525, -1.447, -8.476], [-5.037, -1.473, -8.475], [-3.81, 0.732, -8.451], [-7.522, 2.889, -8.418], [-6.298, 0.756, -8.396], [-5.065, 2.898, -8.391], [-1.267, 3.635, -8.041], [-3.786, 3.624, -8.032], [-2.528, 1.46, -8.021], [-2.51, 5.816, -8.006], [-6.294, -0.718, -8.007], [-7.542, -2.909, -8.003], [-3.789, -0.726, -7.999], [-7.56, 1.448, -7.913], [-5.037, -2.91, -7.929], [-5.05, 1.461, -7.934], [-2.516, 5.818, -6.434], [-1.266, 3.633, -6.445], [-2.526, 1.461, -6.438], [-3.782, -0.719, -6.427], [-7.553, -2.905, -6.429], [-3.783, 3.639, -6.429], [-6.3, -0.723, -6.421], [-7.566, 1.451, -6.385], [-5.04, -2.895, -6.387], [-5.044, 1.456, -6.385], [-2.518, 4.362, -5.93], [-2.519, 0.005, -5.928], [-7.563, -0.001, -5.909], [-1.263, 2.181, -5.929], [-0.007, 0.002, -5.906], [-3.782, 2.186, -5.916], [-6.301, -2.174, -5.904], [-5.042, -0.002, -5.906], [-5.039, 4.37, -5.908], [-6.301, 2.185, -5.89], [-2.521, -0.003, -4.375], [-2.52, 4.359, -4.375], [-7.56, -0.003, -4.365], [-6.3, -2.176, -4.362], [-5.039, -0.0, -4.364], [-3.777, 2.182, -4.369], [-0.01, 0.006, -4.367], [-1.264, 2.183, -4.372], [-5.035, 4.364, -4.364], [-6.299, 2.184, -4.358], [-5.038, -1.452, -3.852], [-6.298, 0.727, -3.853], [-2.518, -1.457, -3.857], [-3.777, 0.726, -3.859], [-5.035, 2.908, -3.852], [-1.267, 0.727, -3.858], [-2.522, 2.907, -3.857], [-6.301, -3.632, -3.852], [-7.558, -1.452, -3.853], [-1.265, 5.09, -3.858], [-5.036, -1.454, -2.313], [-6.294, 0.727, -2.313], [-2.518, -1.454, -2.313], [-3.777, 0.727, -2.313], [-5.036, 2.907, -2.313], [-1.259, 0.727, -2.313], [-2.518, 2.907, -2.313], [-6.294, -3.634, -2.313], [-7.553, -1.454, -2.313], [-1.259, 5.088, -2.313], [-3.777, -0.727, -1.799], [-5.036, 1.454, -1.799], [-1.259, -0.727, -1.799], [-2.518, 1.454, -1.799], [-3.777, 3.634, -1.799], [-7.553, -2.907, -1.799], [-1.259, 3.634, -1.799], [-5.036, -2.907, -1.799], [-6.294, -0.727, -1.799], [-7.553, 1.454, -1.799], [-3.777, -0.727, -0.257], [-5.036, 1.454, -0.257], [-1.259, -0.727, -0.257], [-2.518, 1.454, -0.257], [-3.777, 3.634, -0.257], [-7.553, -2.907, -0.257], [-1.259, 3.634, -0.257], [-5.036, -2.907, -0.257], [-6.294, -0.727, -0.257], [-7.553, 1.454, -0.257], [-2.518, 0.0, 0.257], [-3.777, 2.18, 0.257], [-7.553, -4.361, 0.257], [-1.259, 2.18, 0.257], [-2.518, 4.361, 0.257], [-6.294, -2.18, 0.257], [-7.553, 0.0, 0.257], [-3.777, -2.18, 0.257], [-5.036, 0.0, 0.257], [-6.294, 2.18, 0.257], [-2.518, 0.0, 1.799], [-3.777, 2.18, 1.799], [-7.553, -4.361, 1.799], [-1.259, 2.18, 1.799], [-2.518, 4.361, 1.799], [-6.294, -2.18, 1.799], [-7.553, 0.0, 1.799], [-3.777, -2.18, 1.799], [-5.036, 0.0, 1.799], [-6.294, 2.18, 1.799], [-1.259, 0.727, 2.313], [-2.518, 2.907, 2.313], [-6.294, -3.634, 2.313], [-7.553, -1.454, 2.313], [-1.259, 5.088, 2.313], [-5.036, -1.454, 2.313], [-6.294, 0.727, 2.313], [-2.518, -1.454, 2.313], [-3.777, 0.727, 2.313], [-5.036, 2.907, 2.313], [-1.262, 0.728, 3.858], [-2.517, 2.906, 3.859], [-6.3, -3.633, 3.852], [-7.559, -1.452, 3.856], [-1.264, 5.086, 3.852], [-5.038, -1.45, 3.852], [-6.296, 0.727, 3.853], [-2.519, -1.451, 3.858], [-3.775, 0.727, 3.852], [-5.036, 2.91, 3.853], [-5.028, 1.453, 4.359], [-7.563, 1.45, 4.358], [-7.559, -2.904, 4.37], [-5.039, -2.899, 4.357], [-1.262, -0.726, 4.373], [-6.299, -0.726, 4.367], [-3.778, -0.724, 4.37], [-2.519, 1.454, 4.375], [-3.776, 3.636, 4.368], [-1.262, 3.635, 4.375], [-5.032, 1.456, 5.897], [-7.564, 1.45, 5.888], [-5.043, -2.898, 5.888], [-7.557, -2.904, 5.922], [-6.297, -0.723, 5.916], [-3.784, -0.728, 5.92], [-1.269, -0.727, 5.924], [-3.78, 3.637, 5.922], [-2.521, 1.457, 5.929], [-1.263, 3.635, 5.925], [-6.3, 2.182, 6.342], [-5.04, 0.004, 6.426], [-0.007, 0.0, 6.419], [-3.776, 2.188, 6.432], [-6.295, -2.175, 6.424], [-7.556, 0.002, 6.425], [-2.521, 4.357, 6.435], [-5.048, 4.361, 6.425], [-1.264, 2.184, 6.437], [-2.529, 0.002, 6.44], [-6.302, 2.183, 7.823], [-8.804, 2.185, 7.988], [-2.52, 4.36, 8.009], [-7.54, 0.015, 8.004], [-5.061, 4.36, 7.999], [-6.288, -2.177, 8.005], [-5.049, 0.016, 8.012], [-3.789, 2.189, 8.039], [-1.26, 2.185, 8.017], [-2.533, 0.0, 8.007], [-7.523, 2.893, 8.41], [-5.089, 2.892, 8.414], [-6.294, 0.789, 8.416], [-1.253, 5.099, 8.466], [-3.788, 5.074, 8.473], [-1.257, 0.725, 8.48], [-7.545, -1.454, 8.487], [-3.798, 0.737, 8.5], [-2.516, 2.914, 8.497], [-5.05, -1.438, 8.507], [-6.322, 2.38, 10.042], [-3.905, 4.906, 10.462], [-1.25, 5.101, 10.48], [-7.409, -1.519, 10.506], [-1.299, 0.705, 10.536], [-3.944, 0.754, 10.545], [-2.454, 2.943, 10.809], [-5.038, -1.468, 10.839], [-7.085, 0.831, 12.161], [-4.786, 2.55, 12.173], [-4.775, -2.068, 13.166], [-7.367, -3.958, 13.193], [-2.799, 2.611, 13.765], [-5.426, 1.107, 14.044], [-8.105, -0.521, 13.95], [-4.088, -0.724, 15.065], [-6.594, -2.28, 14.951], [-1.593, 0.621, 14.917], [-3.866, 3.911, 15.749], [-6.407, 2.451, 15.906], [-1.398, 5.29, 15.86], [-0.81, 2.019, 16.843], [-3.272, 0.664, 16.933], [-5.839, -0.825, 16.88], [-2.19, 3.933, 17.822], [-4.673, 2.555, 17.784], [-7.216, 1.063, 17.818], [-2.312, -0.71, 18.802], [-4.809, -2.114, 18.764], [-7.335, -3.597, 18.774], [-2.988, 2.524, 19.761], [-5.501, 1.192, 19.747], [-8.036, -0.298, 19.727], [-4.077, -0.71, 20.759], [-6.58, -2.126, 20.662], [-1.515, 0.683, 20.729], [-4.119, 3.813, 21.638], [-6.638, 2.323, 21.689], [-1.339, 5.346, 21.68]]}}, {"contact_face": "(100)", "contact_strains_percent": [2.6, -3.4], "area_angstrom2": 54.9, "formula": "C200Ge36Pt17", "electron_barrier_eV": 4.51, "hole_barrier_eV": 0.78, "interface_energy_J_per_m2": 3.61, "rough_electron_barriers_at_the_semiconductors_upper_and_lower_faces_from_the_field_in_its_middle_eV": [4.58, 4.45], "k_mesh": [4, 4, 1], "largest_force_eV_per_angstrom": 0.347, "relaxation_settled": true, "thickest_mixed_layer_angstrom": 0.0, "contact_atoms": 53, "contact_atoms_over_3.6_angstrom_from_the_semiconductors": 38, "structure_from_the_learned_potential": {"lattice_angstrom": [[-1.259, 6.541, 0.0], [-7.553, -4.361, 0.0], [0.979, -1.246, 37.886]], "species": ["Ge", "Ge", "Ge", "Pt", "Pt", "Pt", "Pt", "Ge", "Ge", "Ge", "Ge", "Ge", "Ge", "C", "C", "C", "C", "C", "C", "C", "C", "C", "C", "C", "C", "C", "C", "C", "C", "C", "C", "C", "C", "C", "C", "C", "C", "C", "C", "C", "C", "C", "C", "C", "C", "C", "C", "C", "C", "C", "C", "C", "C", "C", "C", "C", "C", "C", "C", "C", "C", "C", "C", "C", "C", "C", "C", "C", "C", "C", "C", "C", "C", "C", "C", "C", "C", "C", "C", "C", "C", "C", "C", "C", "C", "C", "C", "C", "C", "C", "C", "C", "C", "C", "C", "C", "C", "C", "C", "C", "C", "C", "C", "C", "C", "C", "C", "C", "C", "C", "C", "C", "C", "C", "C", "C", "C", "C", "C", "C", "C", "C", "C", "C", "C", "C", "C", "C", "C", "C", "C", "C", "C", "C", "C", "C", "C", "C", "C", "C", "C", "C", "C", "C", "C", "C", "C", "C", "C", "C", "C", "C", "C", "C", "C", "C", "C", "C", "C", "C", "C", "C", "C", "C", "C", "C", "C", "C", "C", "C", "C", "C", "C", "C", "C", "C", "C", "C", "C", "C", "C", "C", "C", "C", "C", "C", "C", "C", "C", "C", "C", "C", "C", "C", "C", "C", "C", "C", "C", "C", "C", "C", "C", "C", "C", "C", "C", "C", "C", "C", "C", "C", "C", "Ge", "Ge", "Ge", "Ge", "Ge", "Pt", "Pt", "Ge", "Pt", "Pt", "Ge", "Ge", "Ge", "Ge", "Ge", "Ge", "Pt", "Pt", "Pt", "Ge", "Ge", "Ge", "Ge", "Ge", "Ge", "Pt", "Pt", "Pt", "Ge", "Ge", "Ge", "Ge", "Ge", "Ge", "Pt", "Pt", "Pt", "Ge", "Ge", "Ge"], "cartesian_positions_angstrom": [[-4.374, -0.405, -15.41], [-2.714, 4.815, -15.24], [-7.303, -0.114, -15.268], [-0.846, 0.527, -14.386], [-6.802, 2.039, -14.159], [-4.95, -0.243, -12.993], [-2.58, 4.49, -12.83], [-6.418, -2.25, -12.696], [-1.373, 2.408, -12.612], [-2.569, 0.167, -12.536], [-4.945, 4.307, -12.49], [-8.069, 1.139, -12.223], [-5.15, 1.988, -12.215], [-1.271, 2.193, -10.571], [-6.304, -2.206, -10.565], [-2.526, 4.375, -10.56], [-8.773, 2.148, -10.52], [-5.053, -0.027, -10.547], [-2.526, 0.017, -10.527], [-7.56, 0.046, -10.512], [-3.826, 2.175, -10.49], [-5.043, 4.361, -10.48], [-6.244, 2.175, -10.469], [-2.542, 2.912, -10.093], [-7.561, -1.442, -10.098], [-1.244, 0.731, -10.09], [-5.052, -1.467, -10.064], [-7.538, 2.896, -10.05], [-2.516, -1.445, -10.034], [-3.794, 0.724, -10.046], [-6.289, 0.721, -10.015], [-1.269, 5.085, -9.98], [-5.03, 2.916, -9.944], [-7.555, -1.448, -8.495], [-2.521, 2.917, -8.484], [-1.262, 0.728, -8.496], [-7.55, 2.908, -8.474], [-2.516, -1.448, -8.468], [-5.051, -1.456, -8.476], [-1.266, 5.086, -8.451], [-3.783, 0.719, -8.474], [-6.287, 0.73, -8.45], [-5.035, 2.914, -8.427], [-2.523, 1.461, -7.977], [-1.257, 3.634, -7.968], [-7.56, -2.906, -7.982], [-7.556, 1.456, -7.96], [-3.783, -0.732, -7.967], [-6.301, -0.726, -7.966], [-1.26, -0.722, -7.96], [-3.775, 3.64, -7.949], [-6.301, 3.635, -7.951], [-5.026, 1.454, -7.944], [-1.259, 3.632, -6.421], [-7.552, 1.457, -6.418], [-7.556, -2.902, -6.427], [-2.518, 1.456, -6.42], [-3.78, -0.731, -6.417], [-6.298, -0.731, -6.421], [-2.52, 5.822, -6.416], [-3.771, 3.638, -6.407], [-6.3, 3.643, -6.414], [-5.034, 1.452, -6.413], [-1.259, 2.182, -5.906], [-3.778, 2.183, -5.903], [-7.554, -4.354, -5.911], [-2.515, 4.365, -5.906], [-2.521, 0.003, -5.905], [-3.778, -2.182, -5.901], [-5.04, -0.002, -5.905], [-6.293, 2.186, -5.9], [-6.301, -2.179, -5.903], [-7.552, 0.0, -5.909], [-1.259, 2.176, -4.367], [-0.003, 0.002, -4.37], [-2.516, 4.359, -4.367], [-5.034, 0.001, -4.365], [-3.774, 2.182, -4.366], [-3.775, -2.179, -4.364], [-2.519, -0.002, -4.366], [-6.296, 2.183, -4.36], [-6.297, -2.176, -4.363], [-7.556, 0.003, -4.366], [-5.035, -1.451, -3.854], [-6.294, 0.727, -3.854], [-2.516, -1.455, -3.853], [-3.774, 0.728, -3.854], [-5.034, 2.908, -3.853], [-1.262, 0.724, -3.855], [-2.516, 2.904, -3.853], [-6.301, -3.631, -3.855], [-7.558, -1.451, -3.853], [-1.261, 5.091, -3.854], [-5.036, -1.454, -2.313], [-6.294, 0.727, -2.313], [-2.518, -1.454, -2.313], [-3.777, 0.727, -2.313], [-5.036, 2.907, -2.313], [-1.259, 0.727, -2.313], [-2.518, 2.907, -2.313], [-6.294, -3.634, -2.313], [-7.553, -1.454, -2.313], [-1.259, 5.088, -2.313], [-3.777, -0.727, -1.799], [-5.036, 1.454, -1.799], [-1.259, -0.727, -1.799], [-2.518, 1.454, -1.799], [-3.777, 3.634, -1.799], [-7.553, -2.907, -1.799], [-1.259, 3.634, -1.799], [-5.036, -2.907, -1.799], [-6.294, -0.727, -1.799], [-7.553, 1.454, -1.799], [-3.777, -0.727, -0.257], [-5.036, 1.454, -0.257], [-1.259, -0.727, -0.257], [-2.518, 1.454, -0.257], [-3.777, 3.634, -0.257], [-7.553, -2.907, -0.257], [-1.259, 3.634, -0.257], [-5.036, -2.907, -0.257], [-6.294, -0.727, -0.257], [-7.553, 1.454, -0.257], [-2.518, 0.0, 0.257], [-3.777, 2.18, 0.257], [-7.553, -4.361, 0.257], [-1.259, 2.18, 0.257], [-2.518, 4.361, 0.257], [-6.294, -2.18, 0.257], [-7.553, 0.0, 0.257], [-3.777, -2.18, 0.257], [-5.036, 0.0, 0.257], [-6.294, 2.18, 0.257], [-2.518, 0.0, 1.799], [-3.777, 2.18, 1.799], [-7.553, -4.361, 1.799], [-1.259, 2.18, 1.799], [-2.518, 4.361, 1.799], [-6.294, -2.18, 1.799], [-7.553, 0.0, 1.799], [-3.777, -2.18, 1.799], [-5.036, 0.0, 1.799], [-6.294, 2.18, 1.799], [-1.259, 0.727, 2.313], [-2.518, 2.907, 2.313], [-6.294, -3.634, 2.313], [-7.553, -1.454, 2.313], [-1.259, 5.088, 2.313], [-5.036, -1.454, 2.313], [-6.294, 0.727, 2.313], [-2.518, -1.454, 2.313], [-3.777, 0.727, 2.313], [-5.036, 2.907, 2.313], [-1.258, 0.729, 3.859], [-2.517, 2.91, 3.853], [-6.293, -3.633, 3.854], [-7.555, -1.456, 3.852], [-1.266, 5.084, 3.852], [-5.035, -1.457, 3.852], [-6.294, 0.727, 3.853], [-2.518, -1.452, 3.858], [-3.778, 0.725, 3.86], [-5.039, 2.904, 3.858], [-7.558, 1.458, 4.358], [-6.289, -0.732, 4.361], [-1.265, 3.63, 4.363], [-3.78, 3.636, 4.367], [-5.037, 1.451, 4.371], [-2.518, 1.452, 4.367], [-7.55, -2.908, 4.373], [-3.778, -0.729, 4.372], [-6.292, 3.634, 4.37], [-1.26, -0.724, 4.377], [-6.286, -0.732, 5.894], [-7.555, 1.467, 5.891], [-1.268, 3.628, 5.888], [-5.033, 1.455, 5.916], [-2.516, 1.452, 5.914], [-3.778, 3.638, 5.914], [-7.546, -2.902, 5.924], [-5.031, -2.906, 5.923], [-3.774, -0.732, 5.927], [-2.52, 5.812, 5.93], [-7.558, 0.001, 6.333], [-3.766, 2.187, 6.408], [-1.258, 2.183, 6.418], [-6.297, 2.181, 6.424], [-5.034, -0.002, 6.422], [-6.286, -2.182, 6.432], [-7.551, -4.356, 6.43], [-2.516, 4.358, 6.432], [-5.034, 4.353, 6.444], [-2.52, 0.002, 6.446], [-7.556, -0.0, 7.822], [-3.766, 2.18, 7.945], [-1.248, 2.198, 8.001], [-5.058, -0.003, 8.005], [-8.791, 2.178, 8.022], [-6.307, 2.17, 8.025], [-6.294, -2.178, 8.033], [-2.5, 4.363, 8.027], [-2.532, 0.007, 8.044], [-5.043, 4.343, 8.04], [-6.344, 0.699, 8.396], [-7.54, -1.408, 8.41], [-1.213, 5.073, 8.42], [-5.021, 2.856, 8.473], [-1.249, 0.725, 8.479], [-3.812, 0.753, 8.477], [-2.506, 2.915, 8.505], [-5.047, -1.451, 8.509], [-2.516, -1.456, 8.508], [-7.548, 2.908, 8.562], [-7.499, 0.048, 10.029], [-4.411, 1.745, 10.213], [-1.119, 0.986, 10.433], [-3.956, 4.86, 10.509], [-5.168, -1.571, 10.572], [-2.373, 3.027, 10.785], [-6.364, -3.692, 10.867], [-1.591, 5.265, 11.981], [-5.721, 0.583, 11.981], [-2.676, 0.082, 12.266], [-2.237, 2.335, 13.18], [-5.171, 2.721, 13.202], [-6.719, -3.064, 13.235], [-7.4, 0.345, 13.904], [-2.94, 5.519, 14.233], [-4.465, -0.373, 13.984], [-5.093, -2.556, 15.032], [-0.481, 2.552, 14.944], [-3.492, 3.292, 15.098], [-7.014, 1.789, 15.97], [-1.148, 0.466, 16.121], [-4.108, 1.079, 16.01], [-6.392, -1.451, 16.898], [-1.743, 3.625, 16.894], [-4.74, 4.378, 16.973], [-5.767, 0.733, 17.888], [-1.094, 5.805, 17.872], [-2.86, 0.023, 17.948], [-5.108, 2.897, 18.932], [-6.778, -2.918, 18.896], [-2.216, 2.204, 18.933], [-7.416, 0.336, 19.795], [-2.766, 5.468, 19.756], [-4.527, -0.278, 19.825], [-5.11, -2.501, 20.775], [-0.514, 2.501, 20.772], [-3.457, 3.32, 20.857], [-6.997, 1.844, 21.753], [-1.325, 0.312, 21.832], [-4.03, 1.07, 21.901]]}, "structure_relaxed_in_r2scan": {"lattice_angstrom": [[-1.259, 6.541, 0.0], [-7.553, -4.361, 0.0], [0.733, -1.278, 37.964]], "species": ["Ge", "Ge", "Ge", "Pt", "Pt", "Pt", "Pt", "Ge", "Ge", "Ge", "Ge", "Ge", "Ge", "C", "C", "C", "C", "C", "C", "C", "C", "C", "C", "C", "C", "C", "C", "C", "C", "C", "C", "C", "C", "C", "C", "C", "C", "C", "C", "C", "C", "C", "C", "C", "C", "C", "C", "C", "C", "C", "C", "C", "C", "C", "C", "C", "C", "C", "C", "C", "C", "C", "C", "C", "C", "C", "C", "C", "C", "C", "C", "C", "C", "C", "C", "C", "C", "C", "C", "C", "C", "C", "C", "C", "C", "C", "C", "C", "C", "C", "C", "C", "C", "C", "C", "C", "C", "C", "C", "C", "C", "C", "C", "C", "C", "C", "C", "C", "C", "C", "C", "C", "C", "C", "C", "C", "C", "C", "C", "C", "C", "C", "C", "C", "C", "C", "C", "C", "C", "C", "C", "C", "C", "C", "C", "C", "C", "C", "C", "C", "C", "C", "C", "C", "C", "C", "C", "C", "C", "C", "C", "C", "C", "C", "C", "C", "C", "C", "C", "C", "C", "C", "C", "C", "C", "C", "C", "C", "C", "C", "C", "C", "C", "C", "C", "C", "C", "C", "C", "C", "C", "C", "C", "C", "C", "C", "C", "C", "C", "C", "C", "C", "C", "C", "C", "C", "C", "C", "C", "C", "C", "C", "C", "C", "C", "C", "C", "C", "C", "C", "C", "C", "C", "Ge", "Ge", "Ge", "Ge", "Ge", "Pt", "Pt", "Ge", "Pt", "Pt", "Ge", "Ge", "Ge", "Ge", "Ge", "Ge", "Pt", "Pt", "Pt", "Ge", "Ge", "Ge", "Ge", "Ge", "Ge", "Pt", "Pt", "Pt", "Ge", "Ge", "Ge", "Ge", "Ge", "Ge", "Pt", "Pt", "Pt", "Ge", "Ge", "Ge"], "cartesian_positions_angstrom": [[-4.212, -0.779, -15.646], [-2.41, 4.809, -15.228], [-6.955, -0.117, -15.094], [-0.664, 0.584, -14.376], [-6.493, 2.158, -14.191], [-4.934, -0.312, -13.343], [-2.535, 4.458, -12.87], [-6.454, -2.195, -12.697], [-1.418, 2.361, -12.625], [-2.544, 0.096, -12.588], [-4.958, 4.207, -12.624], [-8.071, 1.239, -12.245], [-5.068, 1.78, -12.118], [-1.264, 2.188, -10.584], [-6.301, -2.196, -10.566], [-2.524, 4.374, -10.572], [-8.773, 2.154, -10.525], [-5.054, 0.004, -10.445], [-2.535, 0.01, -10.544], [-7.551, 0.053, -10.502], [-3.818, 2.172, -10.485], [-5.047, 4.347, -10.529], [-6.244, 2.164, -10.455], [-2.531, 2.912, -10.1], [-7.554, -1.438, -10.108], [-1.249, 0.73, -10.093], [-5.044, -1.456, -10.097], [-7.534, 2.898, -10.048], [-2.524, -1.452, -10.07], [-3.79, 0.723, -10.021], [-6.294, 0.724, -9.985], [-1.268, 5.084, -10.002], [-5.032, 2.917, -9.947], [-7.557, -1.453, -8.5], [-2.529, 2.909, -8.495], [-1.26, 0.732, -8.502], [-7.551, 2.91, -8.482], [-2.526, -1.448, -8.49], [-5.049, -1.457, -8.479], [-1.27, 5.087, -8.468], [-3.78, 0.725, -8.461], [-6.296, 0.725, -8.441], [-5.042, 2.92, -8.434], [-2.518, 1.456, -7.983], [-1.265, 3.632, -7.979], [-7.555, -2.91, -7.988], [-7.559, 1.457, -7.96], [-3.786, -0.728, -7.971], [-6.303, -0.729, -7.965], [-1.268, -0.721, -7.979], [-3.78, 3.643, -7.964], [-6.306, 3.636, -7.956], [-5.035, 1.456, -7.942], [-1.261, 3.627, -6.427], [-7.556, 1.454, -6.42], [-7.556, -2.906, -6.431], [-2.518, 1.45, -6.43], [-3.785, -0.725, -6.421], [-6.302, -0.727, -6.418], [-2.526, 5.814, -6.427], [-3.774, 3.638, -6.421], [-6.3, 3.642, -6.419], [-5.04, 1.455, -6.412], [-1.262, 2.176, -5.916], [-3.775, 2.18, -5.909], [-7.558, -4.361, -5.915], [-2.517, 4.356, -5.911], [-2.523, -0.0, -5.91], [-3.78, -2.177, -5.908], [-5.042, 0.0, -5.906], [-6.3, 2.187, -5.905], [-6.299, -2.177, -5.908], [-7.56, -0.003, -5.911], [-1.261, 2.176, -4.371], [-0.002, -0.001, -4.369], [-2.516, 4.358, -4.369], [-5.039, 0.001, -4.365], [-3.777, 2.183, -4.366], [-3.779, -2.178, -4.366], [-2.521, -0.001, -4.367], [-6.301, 2.188, -4.367], [-6.296, -2.179, -4.366], [-7.557, -0.001, -4.369], [-5.037, -1.451, -3.851], [-6.299, 0.733, -3.856], [-2.515, -1.455, -3.855], [-3.777, 0.728, -3.855], [-5.038, 2.908, -3.854], [-1.26, 0.723, -3.856], [-2.516, 2.904, -3.854], [-6.3, -3.632, -3.851], [-7.557, -1.456, -3.854], [-1.26, 5.086, -3.854], [-5.036, -1.454, -2.313], [-6.294, 0.727, -2.313], [-2.518, -1.454, -2.313], [-3.777, 0.727, -2.313], [-5.036, 2.907, -2.313], [-1.259, 0.727, -2.313], [-2.518, 2.907, -2.313], [-6.294, -3.634, -2.313], [-7.553, -1.454, -2.313], [-1.259, 5.088, -2.313], [-3.777, -0.727, -1.799], [-5.036, 1.454, -1.799], [-1.259, -0.727, -1.799], [-2.518, 1.454, -1.799], [-3.777, 3.634, -1.799], [-7.553, -2.907, -1.799], [-1.259, 3.634, -1.799], [-5.036, -2.907, -1.799], [-6.294, -0.727, -1.799], [-7.553, 1.454, -1.799], [-3.777, -0.727, -0.257], [-5.036, 1.454, -0.257], [-1.259, -0.727, -0.257], [-2.518, 1.454, -0.257], [-3.777, 3.634, -0.257], [-7.553, -2.907, -0.257], [-1.259, 3.634, -0.257], [-5.036, -2.907, -0.257], [-6.294, -0.727, -0.257], [-7.553, 1.454, -0.257], [-2.518, 0.0, 0.257], [-3.777, 2.18, 0.257], [-7.553, -4.361, 0.257], [-1.259, 2.18, 0.257], [-2.518, 4.361, 0.257], [-6.294, -2.18, 0.257], [-7.553, 0.0, 0.257], [-3.777, -2.18, 0.257], [-5.036, 0.0, 0.257], [-6.294, 2.18, 0.257], [-2.518, 0.0, 1.799], [-3.777, 2.18, 1.799], [-7.553, -4.361, 1.799], [-1.259, 2.18, 1.799], [-2.518, 4.361, 1.799], [-6.294, -2.18, 1.799], [-7.553, 0.0, 1.799], [-3.777, -2.18, 1.799], [-5.036, 0.0, 1.799], [-6.294, 2.18, 1.799], [-1.259, 0.727, 2.313], [-2.518, 2.907, 2.313], [-6.294, -3.634, 2.313], [-7.553, -1.454, 2.313], [-1.259, 5.088, 2.313], [-5.036, -1.454, 2.313], [-6.294, 0.727, 2.313], [-2.518, -1.454, 2.313], [-3.777, 0.727, 2.313], [-5.036, 2.907, 2.313], [-1.257, 0.729, 3.86], [-2.521, 2.903, 3.851], [-6.292, -3.632, 3.851], [-7.552, -1.457, 3.85], [-1.262, 5.089, 3.854], [-5.03, -1.458, 3.851], [-6.292, 0.725, 3.852], [-2.517, -1.453, 3.858], [-3.772, 0.727, 3.859], [-5.032, 2.907, 3.858], [-7.552, 1.461, 4.357], [-6.285, -0.736, 4.358], [-1.267, 3.627, 4.353], [-3.775, 3.637, 4.369], [-5.034, 1.451, 4.369], [-2.513, 1.45, 4.374], [-7.549, -2.907, 4.37], [-3.773, -0.728, 4.375], [-6.29, 3.632, 4.372], [-1.259, -0.724, 4.374], [-6.286, -0.736, 5.891], [-7.548, 1.461, 5.89], [-1.263, 3.629, 5.886], [-5.034, 1.454, 5.917], [-2.511, 1.448, 5.923], [-3.773, 3.637, 5.919], [-7.544, -2.906, 5.923], [-5.031, -2.907, 5.926], [-3.77, -0.73, 5.929], [-2.517, 5.819, 5.929], [-7.552, -0.004, 6.335], [-3.764, 2.183, 6.409], [-1.252, 2.181, 6.426], [-6.295, 2.185, 6.422], [-5.031, -0.006, 6.42], [-6.286, -2.185, 6.428], [-7.542, -4.359, 6.425], [-2.512, 4.364, 6.432], [-5.033, 4.356, 6.446], [-2.518, -0.003, 6.452], [-7.552, -0.004, 7.811], [-3.762, 2.186, 7.946], [-1.244, 2.195, 8.019], [-5.048, 0.004, 7.987], [-8.792, 2.173, 8.017], [-6.302, 2.167, 8.01], [-6.285, -2.176, 8.028], [-2.493, 4.359, 8.029], [-2.527, 0.004, 8.042], [-5.03, 4.341, 8.044], [-6.339, 0.699, 8.384], [-7.532, -1.404, 8.401], [-1.205, 5.066, 8.411], [-5.018, 2.852, 8.474], [-1.247, 0.722, 8.493], [-3.805, 0.762, 8.475], [-2.508, 2.909, 8.498], [-5.034, -1.443, 8.491], [-2.501, -1.458, 8.518], [-7.542, 2.904, 8.539], [-7.479, 0.113, 9.988], [-4.413, 1.719, 10.218], [-1.133, 0.935, 10.464], [-3.859, 4.902, 10.536], [-5.068, -1.567, 10.555], [-2.39, 2.975, 10.891], [-6.348, -3.662, 10.887], [-1.528, 5.31, 11.993], [-5.71, 0.484, 11.998], [-2.786, 0.213, 12.278], [-2.2, 2.408, 13.305], [-5.401, 2.698, 13.18], [-6.521, -2.314, 12.973], [-7.394, 0.389, 13.987], [-3.0, 5.511, 14.141], [-4.459, -0.266, 14.078], [-5.157, -2.476, 15.114], [-0.372, 2.532, 14.976], [-3.723, 3.322, 15.008], [-7.033, 1.847, 16.019], [-1.172, 0.421, 16.025], [-4.17, 1.136, 16.103], [-6.409, -1.386, 16.956], [-1.855, 3.618, 16.761], [-4.796, 4.352, 17.052], [-5.813, 0.801, 17.982], [-1.169, 5.802, 17.839], [-2.81, 0.014, 17.947], [-5.116, 2.963, 19.103], [-6.833, -2.899, 18.836], [-2.115, 2.228, 18.824], [-7.452, 0.415, 19.837], [-2.749, 5.507, 19.772], [-4.509, -0.262, 19.83], [-5.387, -2.444, 20.781], [-0.532, 2.515, 20.766], [-3.215, 3.247, 20.807], [-7.064, 1.846, 21.862], [-1.397, 0.273, 21.884], [-3.984, 1.042, 21.916]]}}, {"contact_face": "(010)", "contact_strains_percent": [6.0, 1.0], "area_angstrom2": 54.9, "formula": "C180Ge34Pt17", "electron_barrier_eV": 4.37, "hole_barrier_eV": 0.92, "interface_energy_J_per_m2": 3.6, "rough_electron_barriers_at_the_semiconductors_upper_and_lower_faces_from_the_field_in_its_middle_eV": [4.52, 4.23], "k_mesh": [4, 4, 1], "largest_force_eV_per_angstrom": 0.205, "relaxation_settled": true, "thickest_mixed_layer_angstrom": 0.0, "contact_atoms": 51, "contact_atoms_over_3.6_angstrom_from_the_semiconductors": 33, "structure_from_the_learned_potential": {"lattice_angstrom": [[-1.259, 6.541, 0.0], [-7.553, -4.361, 0.0], [-0.208, 6.464, 35.905]], "species": ["Ge", "Ge", "Ge", "Pt", "Pt", "Pt", "Pt", "Ge", "Ge", "Ge", "Ge", "Ge", "C", "C", "C", "C", "C", "C", "C", "C", "C", "C", "C", "C", "C", "C", "C", "C", "C", "C", "C", "C", "C", "C", "C", "C", "C", "C", "C", "C", "C", "C", "C", "C", "C", "C", "C", "C", "C", "C", "C", "C", "C", "C", "C", "C", "C", "C", "C", "C", "C", "C", "C", "C", "C", "C", "C", "C", "C", "C", "C", "C", "C", "C", "C", "C", "C", "C", "C", "C", "C", "C", "C", "C", "C", "C", "C", "C", "C", "C", "C", "C", "C", "C", "C", "C", "C", "C", "C", "C", "C", "C", "C", "C", "C", "C", "C", "C", "C", "C", "C", "C", "C", "C", "C", "C", "C", "C", "C", "C", "C", "C", "C", "C", "C", "C", "C", "C", "C", "C", "C", "C", "C", "C", "C", "C", "C", "C", "C", "C", "C", "C", "C", "C", "C", "C", "C", "C", "C", "C", "C", "C", "C", "C", "C", "C", "C", "C", "C", "C", "C", "C", "C", "C", "C", "C", "C", "C", "C", "C", "C", "C", "C", "C", "C", "C", "C", "C", "C", "C", "C", "C", "C", "C", "C", "C", "C", "C", "C", "C", "C", "C", "Ge", "Ge", "Ge", "Ge", "Ge", "Ge", "Pt", "Pt", "Pt", "Pt", "Ge", "Ge", "Ge", "Ge", "Pt", "Pt", "Pt", "Ge", "Ge", "Ge", "Ge", "Ge", "Ge", "Ge", "Pt", "Pt", "Pt", "Ge", "Ge", "Ge", "Ge", "Ge", "Ge", "Pt", "Pt", "Pt", "Ge", "Ge", "Ge"], "cartesian_positions_angstrom": [[-4.444, -1.1, -14.302], [-0.938, 4.037, -14.671], [-6.943, -0.97, -12.651], [-4.769, -2.021, -11.947], [-3.752, 0.851, -10.768], [-1.046, 0.718, -10.751], [-6.429, 0.658, -10.837], [-2.675, -1.32, -10.532], [-2.293, 2.862, -10.451], [-1.189, 5.132, -10.454], [-5.18, 2.795, -10.435], [-6.552, -2.354, -10.109], [-3.787, 0.729, -8.544], [-1.238, 0.721, -8.5], [-6.304, 0.713, -8.534], [-3.794, 5.084, -8.491], [-2.507, 2.907, -8.475], [-1.264, 5.078, -8.463], [-5.065, 2.915, -8.447], [-6.292, -3.595, -8.409], [-7.522, -1.48, -8.418], [-5.072, -1.474, -8.401], [-3.803, -0.733, -8.043], [-2.511, 1.441, -8.023], [-7.55, 1.465, -8.029], [-3.78, 3.633, -7.991], [-1.266, -0.728, -8.002], [-5.047, 1.443, -8.017], [-1.244, 3.622, -7.993], [-5.047, -2.898, -7.93], [-6.296, -0.728, -7.977], [-7.557, -2.915, -7.922], [-3.782, 3.639, -6.424], [-1.264, -0.731, -6.425], [-2.515, 1.443, -6.435], [-5.035, 1.45, -6.429], [-1.254, 3.626, -6.421], [-7.545, 1.456, -6.431], [-3.784, -0.717, -6.428], [-6.295, 3.639, -6.383], [-7.562, -2.916, -6.386], [-6.3, -0.717, -6.399], [-2.516, 4.355, -5.913], [-2.523, -0.002, -5.92], [-3.768, 2.177, -5.925], [-6.291, 2.177, -5.908], [-5.037, 4.371, -5.905], [-5.039, 0.004, -5.908], [-7.561, 0.007, -5.909], [-1.266, 2.177, -5.905], [0.003, -0.012, -5.912], [-6.301, -2.179, -5.893], [-2.524, 4.36, -4.367], [-5.03, 0.002, -4.362], [-2.511, 0.0, -4.37], [-6.295, 2.172, -4.364], [-3.779, 2.178, -4.372], [-3.776, -2.177, -4.361], [-1.254, 6.533, -4.369], [-1.264, 2.18, -4.364], [-7.554, 0.002, -4.366], [-6.297, -2.176, -4.36], [-5.037, -1.452, -3.85], [-6.294, 0.723, -3.849], [-2.52, -1.451, -3.852], [-3.769, 0.726, -3.852], [-5.036, 2.904, -3.855], [-1.253, 0.724, -3.854], [-2.521, 2.906, -3.854], [-6.291, -3.634, -3.853], [-7.557, -1.451, -3.852], [-1.262, 5.082, -3.851], [-5.036, -1.454, -2.313], [-6.294, 0.727, -2.313], [-2.518, -1.454, -2.313], [-3.777, 0.727, -2.313], [-5.036, 2.907, -2.313], [-1.259, 0.727, -2.313], [-2.518, 2.907, -2.313], [-6.294, -3.634, -2.313], [-7.553, -1.454, -2.313], [-1.259, 5.088, -2.313], [-3.777, -0.727, -1.799], [-5.036, 1.454, -1.799], [-1.259, -0.727, -1.799], [-2.518, 1.454, -1.799], [-3.777, 3.634, -1.799], [-7.553, -2.907, -1.799], [-1.259, 3.634, -1.799], [-5.036, -2.907, -1.799], [-6.294, -0.727, -1.799], [-7.553, 1.454, -1.799], [-3.777, -0.727, -0.257], [-5.036, 1.454, -0.257], [-1.259, -0.727, -0.257], [-2.518, 1.454, -0.257], [-3.777, 3.634, -0.257], [-7.553, -2.907, -0.257], [-1.259, 3.634, -0.257], [-5.036, -2.907, -0.257], [-6.294, -0.727, -0.257], [-7.553, 1.454, -0.257], [-2.518, 0.0, 0.257], [-3.777, 2.18, 0.257], [-7.553, -4.361, 0.257], [-1.259, 2.18, 0.257], [-2.518, 4.361, 0.257], [-6.294, -2.18, 0.257], [-7.553, 0.0, 0.257], [-3.777, -2.18, 0.257], [-5.036, 0.0, 0.257], [-6.294, 2.18, 0.257], [-2.518, 0.0, 1.799], [-3.777, 2.18, 1.799], [-7.553, -4.361, 1.799], [-1.259, 2.18, 1.799], [-2.518, 4.361, 1.799], [-6.294, -2.18, 1.799], [-7.553, 0.0, 1.799], [-3.777, -2.18, 1.799], [-5.036, 0.0, 1.799], [-6.294, 2.18, 1.799], [-1.259, 0.727, 2.313], [-2.518, 2.907, 2.313], [-6.294, -3.634, 2.313], [-7.553, -1.454, 2.313], [-1.259, 5.088, 2.313], [-5.036, -1.454, 2.313], [-6.294, 0.727, 2.313], [-2.518, -1.454, 2.313], [-3.777, 0.727, 2.313], [-5.036, 2.907, 2.313], [-1.258, 0.725, 3.856], [-2.522, 2.91, 3.856], [-6.293, -3.639, 3.851], [-7.552, -1.451, 3.852], [-1.26, 5.084, 3.849], [-5.03, -1.453, 3.85], [-6.296, 0.723, 3.85], [-2.518, -1.45, 3.853], [-3.769, 0.732, 3.851], [-5.034, 2.904, 3.852], [-7.555, 1.446, 4.362], [-3.775, -0.721, 4.367], [-5.035, -2.904, 4.358], [-1.26, 3.632, 4.366], [-5.03, 1.447, 4.362], [-7.549, -2.907, 4.362], [-6.291, -0.731, 4.368], [-2.517, 5.809, 4.367], [-3.78, 3.64, 4.371], [-2.511, 1.457, 4.372], [-7.553, 1.455, 5.898], [-5.037, -2.902, 5.894], [-5.026, 1.456, 5.9], [-3.778, -0.724, 5.912], [-2.521, 5.806, 5.91], [-1.254, 3.633, 5.91], [-7.552, -2.912, 5.91], [-6.291, -0.731, 5.912], [-3.776, 3.636, 5.922], [-2.514, 1.455, 5.918], [-6.281, 2.188, 6.377], [-7.552, -0.0, 6.417], [-8.814, 2.168, 6.411], [-5.039, 0.004, 6.415], [-2.516, -0.0, 6.422], [-2.51, 4.35, 6.426], [-3.77, 2.185, 6.424], [-3.783, -2.176, 6.416], [-1.253, 2.182, 6.424], [-6.293, -2.188, 6.424], [-6.273, 2.189, 7.897], [-8.8, 2.165, 7.965], [-7.551, 0.009, 7.986], [-2.508, 0.004, 7.984], [-5.046, 0.014, 7.986], [-3.78, -2.166, 7.997], [-3.774, 2.193, 8.003], [-1.247, 2.182, 7.998], [-2.516, 4.343, 8.018], [-6.291, -2.193, 8.011], [-1.265, 5.075, 8.49], [-6.309, 0.76, 8.438], [-7.53, 2.869, 8.431], [-1.225, 0.719, 8.458], [-3.784, 0.732, 8.451], [-3.774, 5.094, 8.468], [-7.536, -1.443, 8.467], [-5.035, 2.927, 8.476], [-5.051, -1.437, 8.474], [-2.506, 2.884, 8.513], [-6.943, 1.832, 10.105], [-3.98, 0.802, 10.428], [-3.667, 4.962, 10.488], [-1.047, 0.697, 10.444], [-7.568, -1.368, 10.521], [-5.081, -1.417, 10.586], [-5.087, 3.015, 10.779], [-2.445, 2.629, 10.828], [-1.275, 5.08, 10.867], [-6.324, -0.835, 12.874], [-5.135, 3.096, 13.241], [-6.974, -2.874, 13.98], [-2.388, 2.457, 13.306], [-1.057, 4.569, 13.316], [-6.741, 1.909, 14.699], [-1.527, 0.646, 14.752], [-4.106, 1.371, 14.751], [-3.68, -0.856, 13.215], [-3.2, -0.965, 15.606], [-5.947, -0.358, 15.327], [-1.382, 5.324, 15.546], [-6.587, 2.946, 16.944], [-0.956, 1.583, 17.004], [-3.69, 2.328, 17.018], [-4.703, 4.56, 17.772], [-6.428, -1.44, 17.517], [-1.678, 3.958, 17.732], [-4.371, 0.325, 18.54], [-7.149, 0.937, 18.465], [-2.715, 6.095, 18.545], [-5.031, 3.523, 19.986], [-6.701, -2.396, 19.769], [-2.023, 2.844, 20.115], [-7.022, 1.986, 20.807], [-1.052, 0.542, 20.787], [-4.068, 1.379, 20.846], [-2.545, 0.913, 22.724], [-5.435, 2.143, 22.881], [-0.758, 7.45, 22.731]]}, "structure_relaxed_in_r2scan": {"lattice_angstrom": [[-1.259, 6.541, 0.0], [-7.553, -4.361, 0.0], [0.028, 6.468, 35.923]], "species": ["Ge", "Ge", "Ge", "Pt", "Pt", "Pt", "Pt", "Ge", "Ge", "Ge", "Ge", "Ge", "C", "C", "C", "C", "C", "C", "C", "C", "C", "C", "C", "C", "C", "C", "C", "C", "C", "C", "C", "C", "C", "C", "C", "C", "C", "C", "C", "C", "C", "C", "C", "C", "C", "C", "C", "C", "C", "C", "C", "C", "C", "C", "C", "C", "C", "C", "C", "C", "C", "C", "C", "C", "C", "C", "C", "C", "C", "C", "C", "C", "C", "C", "C", "C", "C", "C", "C", "C", "C", "C", "C", "C", "C", "C", "C", "C", "C", "C", "C", "C", "C", "C", "C", "C", "C", "C", "C", "C", "C", "C", "C", "C", "C", "C", "C", "C", "C", "C", "C", "C", "C", "C", "C", "C", "C", "C", "C", "C", "C", "C", "C", "C", "C", "C", "C", "C", "C", "C", "C", "C", "C", "C", "C", "C", "C", "C", "C", "C", "C", "C", "C", "C", "C", "C", "C", "C", "C", "C", "C", "C", "C", "C", "C", "C", "C", "C", "C", "C", "C", "C", "C", "C", "C", "C", "C", "C", "C", "C", "C", "C", "C", "C", "C", "C", "C", "C", "C", "C", "C", "C", "C", "C", "C", "C", "C", "C", "C", "C", "C", "C", "Ge", "Ge", "Ge", "Ge", "Ge", "Ge", "Pt", "Pt", "Pt", "Pt", "Ge", "Ge", "Ge", "Ge", "Pt", "Pt", "Pt", "Ge", "Ge", "Ge", "Ge", "Ge", "Ge", "Ge", "Pt", "Pt", "Pt", "Ge", "Ge", "Ge", "Ge", "Ge", "Ge", "Pt", "Pt", "Pt", "Ge", "Ge", "Ge"], "cartesian_positions_angstrom": [[-4.103, -1.255, -14.088], [-1.068, 3.884, -14.489], [-6.414, -0.328, -13.145], [-4.846, -1.844, -11.683], [-3.8, 0.894, -10.789], [-1.118, 0.65, -10.805], [-6.424, 0.66, -10.831], [-2.647, -1.314, -10.517], [-2.274, 2.818, -10.479], [-1.191, 5.09, -10.468], [-5.27, 2.788, -10.407], [-6.766, -2.418, -10.152], [-3.788, 0.739, -8.525], [-1.244, 0.718, -8.492], [-6.307, 0.723, -8.53], [-3.786, 5.078, -8.486], [-2.5, 2.896, -8.475], [-1.266, 5.075, -8.472], [-5.06, 2.917, -8.441], [-6.3, -3.585, -8.448], [-7.517, -1.491, -8.44], [-5.029, -1.446, -8.291], [-3.781, -0.716, -8.033], [-2.516, 1.443, -8.019], [-7.555, 1.464, -8.032], [-3.777, 3.631, -8.0], [-1.263, -0.732, -8.006], [-5.05, 1.449, -8.017], [-1.24, 3.621, -7.99], [-5.042, -2.89, -7.953], [-6.289, -0.724, -8.003], [-7.56, -2.918, -7.919], [-3.775, 3.631, -6.434], [-1.267, -0.73, -6.436], [-2.524, 1.452, -6.439], [-5.043, 1.449, -6.437], [-1.251, 3.627, -6.428], [-7.55, 1.46, -6.439], [-3.78, -0.721, -6.406], [-6.297, 3.646, -6.383], [-7.569, -2.919, -6.394], [-6.295, -0.722, -6.401], [-2.516, 4.357, -5.923], [-2.518, 0.003, -5.923], [-3.783, 2.178, -5.925], [-6.294, 2.182, -5.919], [-5.032, 4.364, -5.91], [-5.04, 0.001, -5.913], [-7.555, 0.006, -5.919], [-1.267, 2.177, -5.907], [-0.006, -0.011, -5.912], [-6.303, -2.179, -5.897], [-2.518, 4.361, -4.373], [-5.036, 0.002, -4.364], [-2.519, 0.001, -4.37], [-6.297, 2.182, -4.369], [-3.777, 2.18, -4.373], [-3.775, -2.178, -4.364], [-1.258, 6.534, -4.369], [-1.266, 2.179, -4.367], [-7.552, 0.002, -4.368], [-6.297, -2.177, -4.358], [-5.035, -1.452, -3.853], [-6.295, 0.729, -3.855], [-2.517, -1.453, -3.857], [-3.778, 0.727, -3.856], [-5.036, 2.906, -3.858], [-1.258, 0.724, -3.856], [-2.52, 2.908, -3.856], [-6.297, -3.634, -3.854], [-7.558, -1.453, -3.854], [-1.26, 5.085, -3.855], [-5.036, -1.454, -2.313], [-6.294, 0.727, -2.313], [-2.518, -1.454, -2.313], [-3.777, 0.727, -2.313], [-5.036, 2.907, -2.313], [-1.259, 0.727, -2.313], [-2.518, 2.907, -2.313], [-6.294, -3.634, -2.313], [-7.553, -1.454, -2.313], [-1.259, 5.088, -2.313], [-3.777, -0.727, -1.799], [-5.036, 1.454, -1.799], [-1.259, -0.727, -1.799], [-2.518, 1.454, -1.799], [-3.777, 3.634, -1.799], [-7.553, -2.907, -1.799], [-1.259, 3.634, -1.799], [-5.036, -2.907, -1.799], [-6.294, -0.727, -1.799], [-7.553, 1.454, -1.799], [-3.777, -0.727, -0.257], [-5.036, 1.454, -0.257], [-1.259, -0.727, -0.257], [-2.518, 1.454, -0.257], [-3.777, 3.634, -0.257], [-7.553, -2.907, -0.257], [-1.259, 3.634, -0.257], [-5.036, -2.907, -0.257], [-6.294, -0.727, -0.257], [-7.553, 1.454, -0.257], [-2.518, 0.0, 0.257], [-3.777, 2.18, 0.257], [-7.553, -4.361, 0.257], [-1.259, 2.18, 0.257], [-2.518, 4.361, 0.257], [-6.294, -2.18, 0.257], [-7.553, 0.0, 0.257], [-3.777, -2.18, 0.257], [-5.036, 0.0, 0.257], [-6.294, 2.18, 0.257], [-2.518, 0.0, 1.799], [-3.777, 2.18, 1.799], [-7.553, -4.361, 1.799], [-1.259, 2.18, 1.799], [-2.518, 4.361, 1.799], [-6.294, -2.18, 1.799], [-7.553, 0.0, 1.799], [-3.777, -2.18, 1.799], [-5.036, 0.0, 1.799], [-6.294, 2.18, 1.799], [-1.259, 0.727, 2.313], [-2.518, 2.907, 2.313], [-6.294, -3.634, 2.313], [-7.553, -1.454, 2.313], [-1.259, 5.088, 2.313], [-5.036, -1.454, 2.313], [-6.294, 0.727, 2.313], [-2.518, -1.454, 2.313], [-3.777, 0.727, 2.313], [-5.036, 2.907, 2.313], [-1.258, 0.726, 3.858], [-2.516, 2.906, 3.858], [-6.294, -3.635, 3.853], [-7.554, -1.456, 3.856], [-1.26, 5.085, 3.854], [-5.033, -1.452, 3.853], [-6.293, 0.724, 3.854], [-2.516, -1.455, 3.857], [-3.773, 0.727, 3.854], [-5.034, 2.908, 3.853], [-7.554, 1.45, 4.362], [-3.774, -0.726, 4.369], [-5.035, -2.902, 4.36], [-1.259, 3.632, 4.371], [-5.028, 1.452, 4.361], [-7.552, -2.909, 4.371], [-6.296, -0.73, 4.366], [-2.518, 5.811, 4.372], [-3.776, 3.633, 4.37], [-2.515, 1.453, 4.373], [-7.548, 1.455, 5.899], [-5.033, -2.9, 5.896], [-5.028, 1.455, 5.899], [-3.78, -0.726, 5.918], [-2.522, 5.811, 5.919], [-1.26, 3.632, 5.919], [-7.552, -2.91, 5.919], [-6.294, -0.724, 5.914], [-3.775, 3.635, 5.922], [-2.516, 1.457, 5.925], [-6.278, 2.192, 6.379], [-7.558, 0.002, 6.414], [-8.811, 2.17, 6.412], [-5.04, 0.004, 6.426], [-2.521, 0.003, 6.433], [-2.516, 4.354, 6.434], [-3.774, 2.185, 6.432], [-3.78, -2.178, 6.425], [-1.256, 2.181, 6.432], [-6.292, -2.18, 6.422], [-6.28, 2.198, 7.891], [-8.81, 2.165, 7.965], [-7.559, 0.011, 7.986], [-2.52, 0.001, 7.997], [-5.056, 0.011, 7.994], [-3.782, -2.177, 7.999], [-3.774, 2.184, 8.018], [-1.254, 2.181, 8.016], [-2.516, 4.348, 8.023], [-6.295, -2.186, 8.003], [-1.268, 5.084, 8.467], [-6.319, 0.768, 8.426], [-7.542, 2.879, 8.422], [-1.237, 0.72, 8.469], [-3.796, 0.731, 8.471], [-3.78, 5.084, 8.469], [-7.539, -1.445, 8.462], [-5.039, 2.915, 8.457], [-5.05, -1.445, 8.473], [-2.512, 2.889, 8.506], [-6.953, 1.858, 10.074], [-3.99, 0.803, 10.476], [-3.68, 4.924, 10.468], [-1.114, 0.673, 10.476], [-7.565, -1.314, 10.528], [-5.046, -1.418, 10.547], [-5.099, 2.984, 10.873], [-2.417, 2.642, 10.932], [-1.268, 5.1, 10.89], [-6.2, -1.276, 12.928], [-5.295, 3.108, 13.333], [-7.173, -3.309, 13.714], [-2.343, 2.468, 13.479], [-0.674, 4.512, 13.203], [-6.831, 1.679, 14.768], [-1.662, 0.463, 14.844], [-4.156, 1.56, 14.949], [-3.636, -0.81, 13.379], [-3.437, -0.839, 15.886], [-5.989, -0.594, 15.327], [-1.516, 5.054, 15.632], [-6.589, 2.738, 17.029], [-0.995, 1.372, 17.057], [-3.741, 2.519, 17.191], [-4.928, 4.675, 18.026], [-6.496, -1.723, 17.567], [-1.564, 3.782, 17.81], [-4.284, 0.48, 18.705], [-7.002, 0.728, 18.604], [-2.722, 5.89, 18.622], [-5.075, 3.592, 20.201], [-6.751, -2.57, 19.904], [-1.939, 2.762, 20.174], [-6.878, 1.896, 20.897], [-1.154, 0.356, 20.87], [-4.021, 1.431, 21.028], [-2.323, 1.388, 22.778], [-5.396, 2.302, 23.04], [-0.808, 6.913, 22.74]]}}], "notes_on_the_results": {"notes": ["the search could add or remove atoms at the chemical potentials given, as if from a reservoir, and the interface energy includes what that gained; had the two crystals been their only source, with pure elements left over, the same cells would give 3.61 J/m², or less if those elements reacted in turn"]}, "run_times": ["structure search with the learned potential PET-MAD, 3 runs (231 to 253 atoms): 1,021 to 1,375 s each on 16 vCPUs (AMD EPYC, Intel Xeon).", "r²SCAN relaxation in our DFT code, 3 runs (231 to 253 atoms): 365 to 1,458 s each on 16 vCPUs (Intel Xeon).", "r²SCAN single point in our DFT code (232 atoms): 1,376 s on 16 vCPUs (Intel Xeon).", "r²SCAN single point in our DFT code, 2 runs (231 to 253 atoms): 238 to 341 s each on 16 vCPUs (Intel Xeon)."]}